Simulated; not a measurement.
{"formula": "SrFeF4", "space_group": "I4/mcm", "property": "phonon spectrum", "method": {"name": "harmonic phonons by finite displacements in r²SCAN+U", "program": "The DFT code for the forces and phonopy 4.13 for the interpolation, with our own scripts for the force constants and sums", "known_error": "In our tests of r²SCAN on magnetic insulators, mostly with a U, the highest optical frequency at Γ, without any longitudinal shift, was typically 1% from the measured one and at worst 35% (17 crystals), and the entropy, which lacks the spins' part, up to 22% too low (4)."}, "notes": ["The force constants are from frozen waves at 4 distinct wavevectors, on a superlattice that is at least 11 Å across.", "The LO–TO splitting is from Born charges and ε∞ found by perturbation theory with PBEsol+U, on the crystal as relaxed in PBEsol+U, with a U of 3.5 eV on Fe, so the longitudinal modes and the highest frequency are less sure than the rest.", "The optical frequencies at Γ are without the shift of the longitudinal modes.", "The sums over the modes are given whether or not the crystal survives to each temperature, and leave out anharmonicity, thermal expansion and the spins' part.", "An instability between the calculated wavevectors could be missed, as could a weak one to a uniform strain.", "The Debye temperature is that of a Debye spectrum with the same mean frequency, and can lie far from the usual one, which rests on the sound waves.", "The dispersion's lines are in the reciprocal axes of the conventional cell, and run from Γ up to the wave that doubles the primitive cell. A point with * is interpolated, which is least sure for the lowest branches, and can make a real mode imaginary. At ζ = 0 the longitudinal modes have their shift for that direction.", "Wavevectors q are in the reciprocal axes of the conventional cell.", "The remaining notes are on the crystal's structure and ground state.", "In our tests on five chlorides and bromides, the gap in r²SCAN with a U was up to 1.5 eV too narrow. We have tested no fluoride, whose gap may be several eV too narrow.", "r²SCAN+U can choose the wrong magnetic order, or give one to a crystal that really has none."], "caution": "The crystal's structure or ground state is in some doubt; see the notes after the results.", "structure": {"cell": {"a": 5.697, "c": 10.898}, "sites": [["Sr", "4a", 0, 0, 0.25], ["Fe", "4d", 0, 0.5, 0], ["F", "16l", 0.1767, 0.6767, 0.1261]], "relaxed_in": "r²SCAN+U (U = 2.5 eV on Fe)", "starting_structure": "a calculated one from the Alexandria database"}, "values": {"has_imaginary_modes": false, "highest_frequency_cm-1": 525, "optical_frequencies_at_gamma_cm-1": [61, 61, 70, 70, 102, 118, 140, 148, 148, 176, 176, 190, 197, 200, 213, 214, 214, 221, 231, 231, 233, 255, 274, 274, 305, 336, 336, 420, 425, 435, 435, 459, 463], "highest_longitudinal_frequency_at_gamma_cm-1": 524, "frequencies_at_zone_boundary_cm-1": {"q = (1/2, 1/2, 0)": [37, 51, 67, 71, 76, 78, 102, 111, 114, 118, 119, 138, 176, 176, 188, 220, 222, 229, 230, 230, 232, 244, 245, 245, 246, 251, 279, 300, 300, 374, 425, 432, 445, 450, 456, 481], "q = (0, 0, 1)": [40, 40, 60, 60, 98, 98, 100, 100, 107, 133, 142, 149, 149, 162, 187, 188, 198, 204, 217, 243, 244, 244, 246, 246, 260, 267, 267, 298, 308, 308, 445, 446, 452, 452, 463, 525], "q = (1/2, 0, 1/2)": [62, 62, 85, 85, 95, 95, 102, 102, 127, 127, 138, 138, 161, 161, 195, 195, 206, 206, 222, 222, 237, 237, 240, 240, 259, 259, 294, 294, 344, 344, 424, 424, 451, 451, 476, 476]}, "dispersion_cm-1": {"(ζ, 0, 0)": {"ζ = 0": [0, 0, 0, 61, 61, 70, 99, 102, 118, 140, 148, 161, 176, 176, 190, 197, 200, 213, 214, 221, 231, 231, 231, 233, 255, 274, 305, 330, 336, 336, 420, 425, 435, 459, 463, 490], "ζ = 1/2*": [54, 65, 79, 82, 93, 101, 107, 111, 125, 126, 137, 143, 149, 154, 191, 201, 207, 212, 222, 224, 228, 230, 246, 250, 250, 275, 278, 317, 321, 344, 425, 431, 451, 455, 471, 474], "ζ = 1": [40, 40, 60, 60, 98, 98, 100, 100, 107, 133, 142, 149, 149, 162, 187, 188, 198, 204, 217, 243, 244, 244, 246, 246, 260, 267, 267, 298, 308, 308, 445, 446, 452, 452, 463, 525]}, "(ζ, ζ, 0)": {"ζ = 0": [0, 0, 0, 61, 61, 70, 99, 102, 118, 140, 148, 161, 176, 176, 190, 197, 200, 213, 214, 221, 231, 231, 231, 233, 255, 274, 305, 330, 336, 336, 420, 425, 435, 459, 463, 490], "ζ = 1/4*": [43, 54, 56, 70, 78, 99, 107, 110, 112, 130, 132, 143, 151, 171, 195, 210, 210, 213, 224, 227, 231, 232, 237, 247, 247, 274, 284, 318, 321, 360, 423, 431, 434, 455, 458, 487], "ζ = 1/2": [37, 51, 67, 71, 76, 78, 102, 111, 114, 118, 119, 138, 176, 176, 188, 220, 222, 229, 230, 230, 232, 244, 245, 245, 246, 251, 279, 300, 300, 374, 425, 432, 445, 450, 456, 481]}, "(0, 0, ζ)": {"ζ = 0": [0, 0, 0, 61, 61, 70, 70, 102, 118, 148, 148, 170, 176, 176, 190, 197, 200, 214, 214, 221, 231, 231, 233, 243, 255, 274, 274, 305, 336, 336, 425, 435, 435, 459, 463, 524], "ζ = 1/2*": [33, 33, 64, 64, 69, 69, 85, 104, 127, 132, 132, 159, 159, 174, 190, 194, 196, 209, 230, 231, 231, 239, 239, 241, 257, 270, 270, 302, 321, 321, 431, 445, 445, 458, 461, 525], "ζ = 1": [40, 40, 60, 60, 98, 98, 100, 100, 107, 133, 142, 149, 149, 162, 187, 188, 198, 204, 217, 243, 244, 244, 246, 246, 260, 267, 267, 298, 308, 308, 445, 446, 452, 452, 463, 525]}}, "density_of_states": {"bin_width_cm-1": 40, "percent_of_modes": [1, 10, 14, 11, 7, 18, 12, 6, 4, 0, 6, 9, 2, 0]}, "mean_frequency_cm-1": 227, "mean_frequency_by_element_cm-1": {"Sr": 148, "Fe": 198, "F": 255}, "debye_temperature_of_the_mean_frequency_K": 436, "widest_gap_cm-1": 46, "branch_groups": [{"branches": 30, "range_cm-1": [0, 374], "kinetic_energy_percent": {"F": 64, "Sr": 20, "Fe": 16}}, {"branches": 6, "range_cm-1": [420, 525], "kinetic_energy_percent": {"F": 79, "Fe": 21}}], "zero_point_energy_meV_per_atom": 42.3, "vibrational_free_energy_meV_per_atom": {"50 K": 42, "100 K": 39, "200 K": 23, "298 K": -1, "600 K": -119, "1000 K": -333}, "vibrational_entropy_J_per_K_mol_atoms": {"50 K": 2.8, "100 K": 8.9, "200 K": 20.2, "298 K": 28.5, "600 K": 44.9, "1000 K": 57.4}, "isochoric_heat_capacity_J_per_K_mol_atoms": {"50 K": 5.5, "100 K": 12.5, "200 K": 19.6, "298 K": 22.1, "600 K": 24.2, "1000 K": 24.7}, "isochoric_specific_heat_at_298_K_J_per_g_K": 0.605, "mean_on_site_force_constant_N_per_m": {"Sr": 137, "Fe": 198, "F": 89}, "rms_displacement_along_one_axis_at_298_K_Å": {"Sr": 0.093, "Fe": 0.121, "F": 0.134}, "rms_displacement_along_one_axis_at_0_K_Å": {"Sr": 0.041, "Fe": 0.051, "F": 0.069}, "rms_displacement_by_axis_at_298_K_Å": {"Sr": {"c": 0.098, "perpendicular to c": 0.091}, "Fe": {"c": 0.084, "perpendicular to c": 0.136}, "F": {"c": 0.134, "perpendicular to c": 0.134}}}, "ground_state": {"method": "r²SCAN+U", "program": "dft", "energy_above_hull_meV_per_atom": 58, "magnetic_order": "antiferromagnetic", "kind_of_order_is_decided_in_this_method": false}, "notes_on_the_results": {"notes": ["The zone's boundary is listed only where a wave doubles the cell. The softest mode there has 67% of its kinetic energy on Fe, 21% on Sr and 12% on F. Fe moves furthest.", "The forces are those of its calculated antiferromagnetic order at 0 K.", "The remaining notes are on the crystal's structure and ground state.", "Another structure of this formula, one built by analogy with a form of BaFeF₄, in space group Cmc2_1, lies 24 meV per atom below the crystal.", "The magnetic order is undecided, since the lowest states are too close to rank with confidence."]}, "run_times": {"this_property": ["r²SCAN+U single point (24 atoms, 64 k-points, spin-polarised): 34 s on 4 vCPUs (AMD EPYC).", "r²SCAN+U single point, 27 runs (spin-polarised): from 20 s (24 atoms, 64 k-points) to 88 s (48 atoms, 32 k-points) on 16 vCPUs (AMD EPYC), summing to 24 min.", "PBEsol+U single point, 5 runs (24 atoms, spin-polarised): from 9 s (16 k-points, light settings) to 26 s (128 k-points) on 4 vCPUs (AMD EPYC), summing to 72 s.", "PBEsol+U search for the lowest filling of the orbitals, 2 runs (24 atoms, 8 k-points, spin-polarised, light settings): 11 to 46 s each on 4 vCPUs (AMD EPYC).", "PBEsol+U relaxation (24 atoms, 36 k-points, spin-polarised, 5 steps): 11 s on 16 vCPUs (AMD EPYC).", "PBEsol+U single point with band energies, 2 runs (24 atoms, 128 k-points, spin-polarised): 16 s (bands at 42 k-points) and 20 s (bands at 21 k-points) on 16 vCPUs (AMD EPYC).", "PBEsol+U DFPT permittivity and Born charges with their ground state (24 atoms, 36 k-points, further k-points of its own for the field's response, spin-polarised): 44 s on 16 vCPUs (AMD EPYC).", "phonopy, phonon spectrum and thermal properties from given force constants (12 atoms): 3 s on 4 vCPUs (AMD EPYC).", "phonopy, phonon density of states from given force constants (12 atoms): 2 s on 4 vCPUs (AMD EPYC).", "phonopy, phonon dispersion from given force constants (12 atoms): 2 s on 4 vCPUs (AMD EPYC).", "Together these used 7.0 vCPU-hours."]}}